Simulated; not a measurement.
{"formula": "Pd2Zn2In", "space_group": "P4/mbm", "property": "electric field gradients and quadrupole couplings", "method": {"name": "r²SCAN", "program": "our DFT code", "known_error": "In our tests on 74 crystals, 83 quadrupole couplings of various elements lay typically 10% from the measured ones, and within 25% four times in five, though small ones can be far off."}, "notes": ["The gradients are for atoms at rest. Vzz is the tensor's principal value of largest size. A coupling is the size of eQVzz/h, for the isotope's tabulated quadrupole moment Q (Stone, IAEA, INDC(NDS)-0833, 2021).", "Spin–orbit coupling is left out, which can move the gradients at and beside In. In our tests it moved some heavy elements' by next to nothing, and Bi's in Bi₂Se₃ by over half.", "The gradient at Pd is what is left of large parts that cancel. In our repeats of gradients over 0.3 × 10²¹ V/m² that passed our other checks, our DFT code's and VASP's sizes differed by over a quarter at 3 of 36 sites of Pd and 12 of 55 of Pt."], "caution": "Some of these results are doubtful; see the notes after them.", "structure": {"cell": {"a": 7.18, "c": 3.124}, "sites": [["Pd", "4g", 0.1497, 0.6497, 0], ["Zn", "4h", 0.3558, 0.8558, 0.5], ["In", "2a", 0, 0, 0]], "relaxed_in": "r²SCAN", "starting_structure": "a calculated one from the Alexandria database"}, "values": {"sites": {"Pd": {"Vzz_1e21_V_per_m2": 4.34, "asymmetry": 0.45, "isotope": "105Pd", "quadrupole_coupling_size_MHz": 69.3, "highest_NQR_line_MHz": 20.1}, "Zn": {"Vzz_1e21_V_per_m2": 3.09, "asymmetry": 0.94, "isotope": "67Zn", "quadrupole_coupling_size_MHz": 9.1, "highest_NQR_line_MHz": 2.43}, "In": {"Vzz_1e21_V_per_m2": 17.8, "asymmetry": 0.0, "Vzz_axis": "along c", "isotope": "115In", "quadrupole_coupling_size_MHz": 333, "highest_NQR_line_MHz": 55.4}}}, "ground_state": {"method": "r²SCAN", "program": "our DFT code", "energy_above_hull_meV_per_atom": 95, "magnetic_order": "none"}, "notes_on_the_results": {"notes": ["By Löwdin's projections, In's p orbital along the axis of Vzz holds 0.66 electrons, and the two across it 0.91 each on average. These counts move charge from anions to cations, so they compare only between sites with like neighbours, and to about 0.03 electron. In our tests such counts followed large changes of a gradient, but not always those of about 10%.", "At Pd and Zn, a coarser mesh of k-points may change the gradient by up to a quarter, or by 0.04 × 10²¹ V/m² where it is small.", "Where the asymmetry is near 1, Vzz's sign and axis say little."]}, "run_times": {"this_property": ["Our DFT code, r²SCAN single point with electric field gradients (10 atoms, 2,304 k-points): 18 s on 16 vCPUs (AMD EPYC).", "Our DFT code, r²SCAN single point with electric field gradients (10 atoms, 1,176 k-points): 30 s on 4 vCPUs (AMD EPYC).", "Our DFT code, r²SCAN single point (10 atoms, 550 k-points): 20 s on 4 vCPUs (AMD EPYC).", "Together these used 8.1 vCPU-minutes."]}}